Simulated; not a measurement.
{"formula": "La6RhPd3", "space_group": "P2_1/c", "property": "relaxed structure and formation energy", "method": {"name": "r²SCAN", "program": "dft", "known_error": "On alloys and other crystals with few anions or none in our tests, it missed measured formation enthalpies by 0.05 eV per atom and volumes by 1.5% on average. Its competing phases and elements may have used any of our builds. Put on one zero, their energies agreed within 0.13 meV per atom in nine of ten, but about one magnetic run in fifty ended in another state."}, "notes": ["A learned potential took the relaxation's first steps, and DFT finished it. No distortion of lower symmetry was looked for, except any that an order of spins or orbitals brings, so the crystal may be unstable against one.", "The hull is built from a list of measured and predicted phases of these elements, in the same method. Most of those were relaxed by a learned potential and then loosely by DFT, which in a few left the potential's cell as it was.", "In our tests the cohesive energies of 22 transition metals missed by 0.4 eV per atom on average, and a compound carries its elements' errors in proportion.", "The states at the Fermi level are averaged over about 0.1 eV.", "A label such as La1 counts that element's sites, in the structure's order.", "The formation energy is relative to double hcp La, fcc Rh and fcc Pd (ferromagnetic in r²SCAN, unlike the real metal; the moments lower that metal by about 10 meV per Pd atom).", "Our list of phases has no other structure of this formula, so none was compared."], "values": {"formation_energy_eV_per_atom": -0.641, "energy_above_hull_meV_per_atom": 60, "cohesive_energy_eV_per_atom": 4.77, "band_gap_eV": 0.0, "states_at_fermi_level_per_eV_per_atom": 0.87, "unenhanced_sommerfeld_coefficient_mJ_per_K2_per_mol_of_atoms": 2.05, "density_g_per_cm3": 6.92, "volume_Å3_per_atom": 30.14, "magnetic_order": "none", "dimensions_of_bonding": 3, "is_polar": false, "nearest_neighbours_Å": {"La–Rh": 2.78, "La–Pd": 2.88}, "neighbours": {"La1": "1 Rh at 2.92 Å, 3 Pd (1 at 2.98, 1 at 3.06 and 1 at 3.08 Å) and 1 La at 3.93 Å", "La2": "3 Pd (1 at 2.88, 1 at 3.08 and 1 at 3.11 Å), 1 Rh at 2.90 Å and 1 La at 3.73 Å", "La3": "1 Rh at 2.78 Å, 4 Pd (3 at 2.94 to 3.21 and 1 at 3.84 Å) and 9 La at 3.73 to 4.17 Å", "Rh": "6 La (2 at 2.78, 2 at 2.90 and 2 at 2.92 Å) [octahedron]", "Pd1": "6 La (2 at 2.88, 2 at 2.94 and 2 at 3.06 Å) [octahedron, angles 87 to 93°]", "Pd2": "7 La (6 at 2.98 to 3.21 and 1 at 3.84 Å)"}, "lowest_mixture_of_other_formulas": [{"formula": "LaPd", "space_group": "Cmcm", "share_of_atoms": 0.5, "formation_energy_eV_per_atom": -0.844, "structure_is_from": "the Materials Project"}, {"formula": "La7Rh3", "space_group": "P6_3mc", "share_of_atoms": 0.333, "formation_energy_eV_per_atom": -0.572, "structure_is_from": "the Materials Project"}, {"formula": "La7Pd3", "space_group": "P6_3mc", "share_of_atoms": 0.167, "formation_energy_eV_per_atom": -0.534, "structure_is_from": "the Materials Project"}], "energy_above_that_mixture_meV_per_atom": 60}, "structure": {"cell": {"a": 7.095, "b": 7.765, "c": 12.937, "beta": 122.24}, "sites": [["La", "4e", 0.0874, 0.0579, 0.2447], ["La", "4e", 0.2527, 0.6826, 0.0837], ["La", "4e", 0.3945, 0.1755, 0.0755], ["Rh", "2a", 0, 0, 0], ["Pd", "2d", 0.5, 0, 0.5], ["Pd", "4e", 0.3091, 0.1097, 0.7591]], "relaxed_in": "r²SCAN", "before_relaxation": {"source": "a calculated one from the Alexandria database", "space_group": "P2_1/c", "cell": {"a": 7.046, "b": 7.825, "c": 12.956, "beta": 122.34}, "sites": [["La", "4e", 0.0881, 0.052, 0.2455], ["La", "4e", 0.2446, 0.6824, 0.0804], ["La", "4e", 0.402, 0.1747, 0.0772], ["Rh", "2a", 0, 0, 0], ["Pd", "2d", 0.5, 0, 0.5], ["Pd", "4e", 0.3081, 0.114, 0.7536]]}}, "notes_on_the_results": {"notes": ["No lower state came from starting with parallel or opposed spins."]}, "run_times": {"relaxation_and_ground_state": ["The learned potential PET-MAD, first guess at the structure, which DFT may not use (20 atoms): 10 s on 4 vCPUs (AMD EPYC).", "r²SCAN single point, 20 runs (20 atoms): from 7 s (60 k-points, light settings) to 2.9 min (60 k-points, spin-polarised, light settings) on 16 vCPUs, summing to 18 min.", "r²SCAN relaxation (20 atoms, 72 k-points, 6 steps): 57 s on 16 vCPUs (Intel Xeon).", "r²SCAN single point with band energies (20 atoms, 72 k-points, bands at 140 k-points): 1.8 min on 16 vCPUs (Intel Xeon).", "Together these used 5.6 vCPU-hours."]}}